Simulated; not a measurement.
{"formula": "TaFeSb", "space_group": "F-43m", "property": "Seebeck coefficient against doping and temperature", "of": {"carriers": "holes"}, "method": {"name": "Boltzmann equation at a constant relaxation time, on r²SCAN's bands with spin–orbit coupling", "program": "The DFT code and BoltzTraP2 26.3.1", "known_error": "In our only tests with gaps over 1 eV in r²SCAN, on three oxides and TiCoSb, whose gaps reach 2.2 eV, it fell short of all 14 measured coefficients, typically by a third."}, "notes": ["BoltzTraP2 interpolated the bands from 95 k-points that symmetry leaves distinct, and misses further points near the edges by about 1 meV.", "In an intermetallic compound of a transition metal, HSE06 can make the gap far too wide.", "Each mass is that of one parabolic band with as many holes and the same conductivity or Seebeck coefficient. Those are of the holes alone, and count the undoped crystal's own among them.", "While one sign of carrier conducts, the coefficient depends on how the relaxation time changes with energy, and not on its length. The second set of values has scattering in proportion to the density of states, which in doped crystals missed measurements by more, nearly always falling short, and sometimes had the wrong sign.", "Doping only moves the Fermi level in the static crystal's bands, which is crude at 10²¹ per cm³. Phonon drag and polarons are left out, and whether the crystal can be so doped or so heated isn't calculated."], "caution": "Some of these results are doubtful; see the notes after them.", "structure": {"cell": {"a": 5.914}, "sites": [["Ta", "4a", 0, 0, 0], ["Fe", "4c", 0.25, 0.25, 0.25], ["Sb", "4b", 0.5, 0.5, 0.5]], "relaxed_in": "r²SCAN", "starting_structure": "a calculated one from the Alexandria database"}, "values": {"net_doping_per_cm3": [1e+18, 1e+19, 1e+20, 1e+21], "seebeck_coefficient_microvolt_per_K": {"300 K": [641, 444, 255, 108], "600 K": [755, 557, 361, 181], "900 K": [461, 612, 421, 232]}, "seebeck_coefficient_with_scattering_by_density_of_states_microvolt_per_K": {"300 K": [563, 366, 180, 64], "600 K": [672, 476, 282, 118], "900 K": [-256, 498, 342, 160]}, "conductivity_over_relaxation_time_1e18_per_ohm_m_s": {"300 K": [0.026, 0.26, 2.6, 25], "600 K": [0.025, 0.25, 2.5, 25], "900 K": [0.035, 0.24, 2.3, 23]}, "undoped_seebeck_coefficient_microvolt_per_K": {"600 K": -351, "900 K": -168}, "undoped_seebeck_coefficient_with_scattering_by_density_of_states_microvolt_per_K": {"600 K": -822, "900 K": -543}, "undoped_conductivity_over_relaxation_time_1e18_per_ohm_m_s": {"600 K": 0.00058, "900 K": 0.03}, "undoped_carriers_of_each_sign_per_cm3": {"600 K": 6800000000000000.0, "900 K": 4.3e+17}, "fermi_level_below_the_valence_band_top_eV": {"300 K": [-0.12, -0.06, 0.0, 0.11], "600 K": [-0.31, -0.19, -0.07, 0.08], "900 K": [-0.51, -0.35, -0.17, 0.03]}, "conductivity_mass_in_electron_masses": {"300 K": [1.1, 1.1, 1.1, 1.1], "600 K": [1.1, 1.1, 1.1, 1.1], "900 K": [1.2, 1.2, 1.2, 1.2]}, "seebeck_mass_in_electron_masses": {"300 K": [3.1, 3.1, 3.3, 4.0], "600 K": [3.8, 3.8, 3.8, 4.1], "900 K": [4.1, 4.1, 4.1, 4.2]}, "highest_power_factor_over_relaxation_time_1e10_W_per_m_K2_s": {"300 K": 30, "600 K": 80, "900 K": 120}, "doping_at_that_power_factor_per_cm3": {"300 K": 1e+21, "600 K": 1e+21, "900 K": 1e+21}, "seebeck_coefficient_at_that_power_factor_microvolt_per_K": {"300 K": 108, "600 K": 181, "900 K": 232}, "gap_of_these_bands_eV": 1.04}, "ground_state": {"method": "r²SCAN", "program": "dft", "energy_above_hull_meV_per_atom": 0, "magnetic_order": "none"}, "notes_on_the_results": {"notes": ["The undoped crystal's own electrons and holes change the coefficient by 10 μV/K or more up to 10¹⁸ per cm³ at 900 K, and the second set's often at heavier doping and lower temperature too. Those values hang on the gap, and on giving electrons and holes the same relaxation time. HSE06 gives these bands a gap of 1.57 eV.", "The bands have a gap of 1.04 eV, against a gap of 1.08 eV without spin–orbit coupling.", "Within 0.3 eV of their top, the valence bands have maxima at L (4 valleys) and at L (4 valleys, 0.06 eV lower). Valleys with a barrier of under 15 meV between them count as one.", "The undoped values hang on the gap, and the coefficient above all on the assumption that electrons and holes have the same relaxation time. At 600 K they hold only for a perfect crystal, since a real one's defects can outnumber so few carriers. At 600 K the coefficient can be tens of μV/K off, since the sums count no state over 18 kT from the Fermi level. At 300 K the gap is too wide for the sums to give them.", "The highest power factor is sought among the dopings of 10¹⁷ to 10²¹ per cm³ that give the coefficient the carriers' own sign, and leave the Fermi level within 0.5 eV of the gap. At 300, 600 and 900 K it is still rising at one of those limits.", "The remaining notes are on the crystal's structure and ground state.", "Without spin–orbit coupling, a narrow gap in r²SCAN of a compound of Sb, Te, Hg or Tl can be too wide as well as too narrow."]}, "run_times": {"this_property": ["r²SCAN+SOC single point with band energies, 3 runs (3 atoms, 6×6×6 k-mesh): from 12 s (bands at 35 k-points) to 22 s (bands at 78 k-points) on 4 vCPUs (Intel Xeon), summing to 46 s.", "BoltzTraP2, band interpolation and Boltzmann transport (3 atoms, 12 bands, 95 irreducible k-points): 14 s on 4 vCPUs (AMD EPYC).", "BoltzTraP2, band interpolation and search for valleys (3 atoms, 12 bands, 95 irreducible k-points): 5 s on 4 vCPUs (AMD EPYC).", "Together these used 4.3 vCPU-minutes."]}}